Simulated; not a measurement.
{"formula": "Cu2ZnSiTe3S", "space_group": "Cm", "property": "point defect", "of": {"defect": "Zn vacancy"}, "method": {"name": "HSE06 supercell at one k-point, with the atoms held where r²SCAN left them after a search in PBEsol, and corrected for its size", "program": "VASP 6.6.1, with our DFT code for the band gap and the permittivities, our DFT code for the step to the valence-band top, and pydefect 0.10.1 for the correction", "known_error": "This sort of defect wasn't checked systematically, but donors' levels deeper than 0.1 eV were 0.3 eV from measured ones on average, and anion vacancies' 0.5 eV. Any check of this hybrid's levels against measurement, here or in the notes, used r²SCAN's step from the supercell's highest filled level to the valence-band top. None was repeated with the hybrid's own step, which is used here. That step is calculated in our DFT code, and is taken to be the same in VASP."}, "notes": ["Charges from +2 to −2 were calculated, in a supercell of 48 atoms whose images lie 10.8 Å apart. There, at one mean-value k-point, away from Γ, VASP relaxed 24 defect structures with PBEsol, and then, with r²SCAN, the best at each charge that the defect held. A relaxation stops, often at its first step in the second functional, once it is predicted to gain under 4 meV more in the first or 8 meV in the second, and that gain is counted. One that runs out of steps may have up to 50 meV left. The size correction (after Kumagai and Oba) uses a static permittivity of 11.8 to 12.3 by axis.", "At a charge of 0 or above, the vacancy's holes can bond the anions around it in many ways. So further starting structures brought those anions together, or moved one towards the empty site. The most promising new structures, if any, were also relaxed in r²SCAN, and count where it finds them clearly lower. A still lower one isn't ruled out.", "The remaining notes are on the crystal's structure and ground state.", "r²SCAN puts Cu's and Ag's filled d levels too high, so such a compound's gap is typically 0.6 to 1.1 eV too narrow, and can close."], "caution": "Some of these results are doubtful; see the notes after them.", "values": {"host_band_gap_eV": 1.11, "stable_charges": [0, -1, -2], "further_charges_may_be_stable": true, "transition_levels": [{"charges": "0/-1", "above_valence_band_eV": null, "below_conduction_band_eV": null}, {"charges": "-1/-2", "above_valence_band_eV": null, "below_conduction_band_eV": null}]}, "structure": {"cell": {"a": 8.15, "b": 8.236, "c": 7.008, "beta": 124.71}, "sites": [["Cu", "4b", 0, 0.2234, 0], ["Zn", "2a", 0.4683, 0, 0.4627], ["Si", "2a", 0.0046, 0, 0.4626], ["Te", "2a", 0.6222, 0, 0.2084], ["Te", "4b", 0.12, 0.2422, 0.7334], ["S", "2a", 0.1074, 0, 0.2331]], "relaxed_in": "r²SCAN", "starting_structure": "a calculated one from the Open Quantum Materials Database"}, "ground_state": {"method": "r²SCAN", "program": "our DFT code", "energy_above_hull_meV_per_atom": 48, "magnetic_order": "none"}, "notes_on_the_results": {"notes": ["VASP then ran HSE06 on three of the defect's structures and on the perfect cell, with the atoms held. Those are the states that were stable in r²SCAN or might become so, and the hybrid hasn't tested any other charge. The valence-band top is the perfect cell's highest level, moved by HSE06's own step from its k-point to the true top, and the gap of 1.1 eV is HSE06's by our DFT code. These values leave out spin–orbit coupling, which narrows the ground state's gap by 0.06 eV. The step from the perfect cell's highest filled level to the valence-band top is 0.37 eV, by two HSE06 runs in our DFT code on r²SCAN's structures: the perfect supercell at its one k-point, and the crystal's own cell on a k-mesh. Having only one k-point shifts that level, usually downwards through the exact exchange, and counting the step from it cancels that error.", "A carrier is widely spread in the hybrid. In so small a cell its exchange with itself and the size correction then make its level too deep, so that isn't settled. In our tests such acceptors came out 0.15 to 0.35 eV deeper than measured.", "As the Fermi level rises through the gap, the defect's charge goes from 0 to −1, then −2. (0/−1) isn't settled: at a charge of 0, a further hole may well be held like the one before it, but this method can't show by how much. (−1/−2) isn't settled, and came out 0.28 eV above the valence-band top and 0.83 eV below the conduction-band bottom. It isn't known whether the defect can turn positive.", "Counting from the valence-band top, the study from r²SCAN's energies, in the same gap, has (0/−1) not settled; (−1/−2) at 0.15 eV.", "At a charge of −2, its nearest S (at first 2.42 Å away) moves about 0.05 Å outwards, and its 3 nearest Te (at first 2.64 to 2.70 Å away) move about 0.15 Å inwards. At a charge of −1, with one unpaired electron, its nearest S (at first 2.42 Å away) moves about 0.05 Å outwards, and its 3 nearest Te (at first 2.64 to 2.70 Å away) move about 0.15 Å inwards.", "At a charge of −1 a carrier has a wide orbital, which in so small a cell gains up to 0.11 eV too much by exchange with itself, so it may be bound that much less.", "These further numbers aren't settled. By HSE06's own states, at 0, −1 and −2, (0/−1) lies 0.04 eV inside the valence band. The energy of so spread a hole depends on the cell. At its one k-point, the perfect crystal's highest filled level lies 0.37 eV below the valence-band top, and the hole gains up to 0.11 eV by exchange with itself."]}, "run_times": {"this_property": ["Our DFT code, r²SCAN single point (8 atoms, 60 k-points): 8 s on 4 vCPUs (Intel Xeon 6975P-C).", "Our DFT code, HSE06 single point with band energies (8 atoms, 75 k-points, bands at 3 k-points): 1.8 min on 16 vCPUs (AMD EPYC).", "Our DFT code, r²SCAN single point with band energies (8 atoms, 100 k-points, bands at 4 k-points): 17 s on 4 vCPUs (Intel Xeon Platinum 8488C).", "Our DFT code, r²SCAN DFPT Γ-point phonons, permittivity and Born charges with their ground state (8 atoms, 200 k-points, further k-points of its own for the field's response): 2.2 min on 16 vCPUs (AMD EPYC).", "pydefect, finite-size charge corrections, 19 runs: 2 to 4 s each on 4 vCPUs, summing to 42 s.", "Our DFT code, HSE06 single point of the perfect supercell for the step to the valence-band top (48 atoms, 1 k-point): 46 s on 16 vCPUs (Intel Xeon).", "Our DFT code, HSE06 single point with band edges for the step to the valence-band top (8 atoms, 125 k-points): 1.9 min on 16 vCPUs (Intel Xeon).", "Its runs, timed or not, include those on the perfect crystal, and the semilocal search for the defect's structures."]}}